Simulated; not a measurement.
{"formula": "Er2Fe2Si2C", "space_group": "C2/m", "property": "surface energy and work function", "of": {"face": "(2 0 -1)", "termination": "ErSi, with Fe at 0.99 Å beneath it as cut"}, "method": {"name": "r²SCAN on a slab", "program": "our DFT code", "known_error": "In our r²SCAN tests on four faces of Fe and Ni, work functions were 0.25 to 1.0 eV too low, and Fe's mean surface energy matched measurement; other magnets' are untested."}, "notes": ["The slab was started in the crystal's magnetic order, and no other was tried at the face.", "The surface stress is rough: in our test on one face of a metal, it went from 0.8 to 1.9 N/m with the mesh and the thickness.", "The moments are sizes, for each element's outermost atoms, however deep those lie. Each is within a sphere whose radius is about 0.4 of its atom's shortest bond, so a change in that bond at the face changes the value by that alone.", "The cut breaks 19.4 Er–Si (2.99 to 3.01 Å), 9.7 Er–Fe (3.14 Å), 4.8 Er–Er (3.66 Å) and 4.8 Si–Si (2.64 Å) bonds per nm², for the two new faces together.", "The slab is bare and stoichiometric. A learned potential (PET-OMat) chose its cut and starting positions, from which r²SCAN relaxed it. A reconstruction may have been missed, and no other thickness was tried.", "The remaining notes are on the crystal's structure and ground state.", "Er is calculated as trivalent, with its 4f electrons held in the core, so their moment and levels are left out. Its PAW file is pslibrary's, regenerated with an added f projector that was set by agreement with VASP.", "r²SCAN can give a metal moments that are too large, or that the real one lacks, and can choose the wrong order."], "caution": "The crystal's structure or ground state is in some doubt; see the notes after the results.", "structure": {"cell": {"a": 10.488, "b": 3.898, "c": 6.713, "beta": 129.24}, "sites": [["Er", "4i", 0.4414, 0, 0.1746], ["Fe", "4i", 0.202, 0, 0.3046], ["Si", "4i", 0.1572, 0, 0.6046], ["C", "2a", 0, 0, 0]], "relaxed_in": "r²SCAN", "starting_structure": "a calculated one from the Materials Project", "slab": {"atoms": 28, "thickness_A": 10.3, "surface_cell": {"a": 5.64, "b": 7.8, "gamma": 69.9}}}, "values": {"surface_energy_J_per_m2": 1.41, "work_function_eV": 3.27, "tensile_surface_stress_averaged_over_directions_N_per_m": 1.0, "outer_atoms_move_out_from_slab_middle_A": {"Si": -0.02, "Er": -0.07}, "moment_within_spheres_of_topmost_atoms_μB": {"Fe": 1.37}, "their_moment_within_spheres_in_the_crystal_μB": {"Fe": 1.36}}, "ground_state": {"method": "r²SCAN", "program": "our DFT code", "energy_above_hull_meV_per_atom": 0, "magnetic_order_without_4f_moments": "antiferromagnetic"}, "notes_on_the_results": {"notes": ["The remaining notes are on the crystal's structure and ground state.", "In its magnetic order, a distortion shifts atoms by up to 0.01 Å, which is averaged out in the structure that is given."]}, "run_times": {"this_property": ["The learned potential PET-OMat, first guess at the structure, which DFT may not use (14 atoms): 7 s on 4 vCPUs (Intel Xeon).", "The learned potential PET-OMat, screening and relaxations of candidate slabs, 4 runs: from 60 s (at most 96 atoms, 1 face) to 3.1 min (at most 96 atoms, 14 faces) on 16 vCPUs (AMD EPYC), summing to 6.9 min.", "Our DFT code, r²SCAN relaxation in a fixed cell, 5 runs (spin-polarised, cell with vacuum): from 61 s (28 atoms, 35 k-points, 5 steps) to 12 min (84 atoms, 15 k-points, 9 steps) on 16 vCPUs (AMD EPYC), summing to 22 min.", "Our DFT code, r²SCAN single point, 9 runs (spin-polarised): from 80 s (14 atoms, 910 k-points) to 23 min (84 atoms, 35 k-points, cell with vacuum) on 16 vCPUs (AMD EPYC), summing to 46 min.", "Together these used 20 vCPU-hours.", "These runs were for 5 cuts of its faces together."]}}